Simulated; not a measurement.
{"formula": "PbMo2O5(SeO3)2", "space_group": "P-1", "property": "dielectric response", "method": {"name": "r²SCAN perturbation theory for the field, and r²SCAN+rVV10 finite displacements for the vibrations, at 0 K", "program": "dft", "known_error": "In our tests of r²SCAN on salts of Pb or Bi, without spin–orbit coupling, the static permittivity was typically 17% from the measured one and up to 68% (12 crystals), and no electronic permittivity under 10 was compared with a measurement."}, "notes": ["The indices and the reflectance, at normal incidence, hold well below the gap and above the vibrations, and the polarisability is by Clausius and Mossotti's relation. A single permittivity is a mean over directions, and the single index and the reflectance follow from the mean electronic permittivity. The principal indices are listed lowest first, and the birefringence is their spread.", "Tensors have x along a and y in the plane of a and b, and a Born tensor is that of the atom at its site's listed position, with a row for each direction of the field. An element's sites are numbered in the structure's order.", "The listed frequencies are harmonic, at Γ and transverse, with each degenerate set given once. Stability away from Γ wasn't calculated.", "The remaining notes are on the crystal's structure and ground state.", "The gap in r²SCAN+rVV10 is typically 20 to 30% too narrow, by our tests."], "structure": {"cell": {"a": 7.771, "b": 8.207, "c": 8.835, "alpha": 83.03, "beta": 64.94, "gamma": 66.02}, "sites": [["Pb", "2i", 0.0826, 0.2223, 0.4711], ["Mo", "2i", 0.2259, 0.9652, 0.0466], ["Mo", "2i", 0.2331, 0.3721, 0.8038], ["Se", "2i", 0.2545, 0.5534, 0.1451], ["Se", "2i", 0.2686, 0.767, 0.6843], ["O", "2i", 0.0966, 0.5218, 0.0675], ["O", "2i", 0.105, 0.9036, 0.8692], ["O", "2i", 0.1181, 0.7823, 0.1911], ["O", "2i", 0.1393, 0.6276, 0.7197], ["O", "2i", 0.167, 0.4921, 0.3409], ["O", "2i", 0.1862, 0.889, 0.5458], ["O", "2i", 0.2347, 0.1685, 0.9246], ["O", "2i", 0.2704, 0.0201, 0.2031], ["O", "2i", 0.2879, 0.2798, 0.6161], ["O", "2i", 0.4522, 0.7993, 0.9225], ["O", "2i", 0.4551, 0.3883, 0.7818]], "relaxed_in": "r²SCAN+rVV10", "starting_structure": "a measured one from the Crystallography Open Database"}, "values": {"static_permittivity": 17.9, "electronic_permittivity": 4.32, "ionic_permittivity": 13.6, "refractive_index": 2.08, "principal_refractive_indices": [1.875, 2.099, 2.248], "birefringence": 0.373, "reflectance_below_the_gap": 0.123, "electronic_polarisability_Å3_per_formula_unit": 29.2, "static_permittivity_tensor": [[9.55, 4.93, 2.93], [4.93, 25.9, -8.1], [2.93, -8.1, 18.3]], "electronic_permittivity_tensor": [[3.83, 0.38, 0.28], [0.38, 4.84, -0.35], [0.28, -0.35, 4.3]], "born_charges_e": [{"site": "Pb", "mean": 3.66, "tensor": [[2.86, 0.75, 0.75], [0.53, 3.7, -0.01], [1.07, 0.17, 4.42]]}, {"site": "Mo1", "mean": 5.76, "tensor": [[4.2, 0.7, 0.18], [0.89, 7.7, -1.4], [0.01, -1.03, 5.39]]}, {"site": "Mo2", "mean": 5.82, "tensor": [[4.9, 0.84, 0.18], [0.77, 7.34, -1.76], [0.48, -1.44, 5.22]]}, {"site": "Se1", "mean": 3.5, "tensor": [[3.75, 0.59, 1.06], [0.25, 3.86, 0.1], [0.62, -0.32, 2.89]]}, {"site": "Se2", "mean": 2.89, "tensor": [[1.68, 0.41, 0.41], [0.92, 3.33, 0.2], [0.25, 0.01, 3.65]]}, {"site": "O1", "mean": -2.16, "tensor": [[-3.46, 0.04, -0.27], [-0.44, -1.3, -0.54], [-0.74, -0.28, -1.72]]}, {"site": "O2", "mean": -2.06, "tensor": [[-1.68, -0.12, -0.62], [0.3, -1.93, -1.15], [0.2, -1.08, -2.58]]}, {"site": "O3", "mean": -2.21, "tensor": [[-1.04, -1.12, 0.26], [-0.58, -3.75, 0.69], [0.32, 0.83, -1.83]]}, {"site": "O4", "mean": -2.06, "tensor": [[-1.28, -0.39, -0.11], [-1.09, -3.66, 1.18], [-0.22, 0.86, -1.24]]}, {"site": "O5", "mean": -1.95, "tensor": [[-0.96, -0.23, -0.16], [-0.42, -2.06, 0.67], [0.43, 0.32, -2.83]]}, {"site": "O6", "mean": -1.75, "tensor": [[-1.33, -0.04, -0.27], [0.24, -2.09, 0.65], [-1.01, 1.1, -1.84]]}, {"site": "O7", "mean": -2.88, "tensor": [[-0.74, -0.63, 0.35], [-0.82, -5.57, 2.99], [0.47, 2.95, -2.32]]}, {"site": "O8", "mean": -1.66, "tensor": [[-1.24, -0.52, -1.02], [-0.48, -1.1, -0.48], [-1.08, -0.77, -2.65]]}, {"site": "O9", "mean": -1.76, "tensor": [[-1.53, -0.51, -1.09], [-0.28, -1.07, -0.29], [-1.23, -0.66, -2.69]]}, {"site": "O10", "mean": -1.58, "tensor": [[-1.02, 0.57, 0.38], [0.65, -2.45, -0.97], [0.42, -0.78, -1.26]]}, {"site": "O11", "mean": -1.55, "tensor": [[-3.1, -0.34, -0.03], [-0.45, -0.96, 0.13], [0, 0.11, -0.61]]}], "infrared_active_frequencies_cm-1": [52, 57, 77, 85, 106, 117, 127, 129, 139, 145, 166, 168, 180, 184, 193, 208, 223, 246, 256, 278, 285, 293, 303, 325, 331, 361, 372, 386, 386, 402, 455, 466, 518, 552, 572, 606, 677, 713, 799, 826, 844, 899, 925, 946, 964], "permittivity_that_each_adds": [1.81, 0.6, 3.18, 0.68, 0.01, 0.36, 0.06, 0.08, 0.53, 0.11, 0.09, 0.65, 0.1, 0.01, 0.22, 0.15, 1.38, 0.63, 0.25, 0.13, 0.01, 0.01, 0.2, 0.29, 0.05, 0.01, 0.01, 0.02, 0.03, 0.0, 0.03, 0.06, 0.09, 0.08, 0.5, 0.16, 0.65, 0.01, 0.07, 0.04, 0.02, 0.12, 0.05, 0.03, 0.01], "other_optical_frequencies_cm-1": [48, 57, 76, 91, 97, 102, 107, 115, 125, 137, 142, 146, 157, 163, 170, 177, 187, 195, 201, 224, 250, 255, 263, 265, 286, 311, 323, 343, 350, 359, 376, 384, 400, 463, 470, 522, 535, 639, 644, 703, 738, 800, 836, 853, 890, 915, 964, 980], "highest_polar_longitudinal_frequency_cm-1": 982}, "ground_state": {"method": "r²SCAN+rVV10", "program": "dft", "energy_above_hull_meV_per_atom": 3, "magnetic_order": "none"}, "notes_on_the_results": {"notes": ["Light that passes straight through the layers has indices of 2.098 and 2.247, which differ by 0.149.", "For a field straight across the layers the static permittivity is 5.77. Of the 13.6 that the ions add to the mean permittivity, 3.18 comes from the vibration at 77 cm⁻¹ (kinetic energy 42% Pb, 23% O, 18% Se and 18% Mo), 1.81 from that at 52 cm⁻¹ (70% Pb, 13% Mo and 10% O) and 1.38 from that at 223 cm⁻¹ (73% O and 17% Mo). The polar vibrations' mean frequency, weighted by what each adds and taken over inverse squares, is 91 cm⁻¹.", "The lowest optical vibration's kinetic energy is 83% Pb, and the highest one's 93% O.", "The structure's symmetry forbids piezoelectricity."]}, "run_times": {"this_property": ["r²SCAN+rVV10 finite-difference Γ-point phonons with their ground state (32 atoms, 36 k-points): 33 min on 16 vCPUs (Intel Xeon).", "r²SCAN DFPT permittivity and Born charges with their ground state (32 atoms, 36 k-points, further k-points of its own for the field's response): 67 s on 16 vCPUs (Intel Xeon).", "Together these used 9.1 vCPU-hours."]}}